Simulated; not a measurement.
{"formula": "ScNiSb", "space_group": "F-43m", "property": "Pockels effect", "method": {"name": "r²SCAN perturbation theory for χ⁽²⁾, the Raman tensors, the Born charges and the vibrations at Γ, in a clamped cell at 0 K and at low optical frequency", "program": "The DFT code, with our own scripts for combining those by Veithen, Gonze and Ghosez's formula", "known_error": "In our tests on three crystals whose gaps in r²SCAN are under 1.5 eV, CdSe's r was 0.9 times the measured one, GaAs's 1.4 times, and CuCl's had the wrong sign."}, "notes": ["r is in Voigt's notation, with x, y and z along a, b and c. Symmetry gives the entries that aren't listed, and all change sign in the inverted crystal.", "Each largest value is over all polarisations of the light and directions of the field. The field's sense, which isn't given, is the one that makes r positive, and its parts' signs follow that.", "A field E changes the refractive index n by −n³rE/2.", "A direction in square brackets is a lattice vector's.", "The values leave out spin–orbit coupling."], "caution": "The crystal's structure or ground state is in some doubt; see the notes after the results.", "structure": {"cell": {"a": 6.077}, "sites": [["Sc", "4a", 0, 0, 0], ["Ni", "4c", 0.25, 0.25, 0.25], ["Sb", "4b", 0.5, 0.5, 0.5]], "relaxed_in": "r²SCAN", "starting_structure": "a calculated one from the Materials Project"}, "values": {"largest_r_pm_per_V": 1.55, "largest_n3r_pm_per_V": 105, "largest_n3r_over_the_permittivity_along_the_field_pm_per_V": 5.09, "of_the_largest_r": {"light_polarised": "along [111]", "field": "along [111]", "electrons_part_pm_per_V": 2.41, "ions_part_pm_per_V": -0.85, "clamped_permittivity_along_the_field": 20.7, "vibrations_that_give_most": [{"frequency_cm-1": 244, "part_pm_per_V": -0.43, "kinetic_energy": "77% on Sc and 16% on Ni"}, {"frequency_cm-1": 200, "part_pm_per_V": -0.42, "kinetic_energy": "57% on Ni and 40% on Sb"}]}, "r_pm_per_V": {"r41": 1.35}, "electrons_parts_pm_per_V": {"r41": 2.08}, "ions_parts_pm_per_V": {"r41": -0.74}, "refractive_index": 4.076}, "ground_state": {"method": "r²SCAN", "program": "dft", "energy_above_hull_meV_per_atom": 0, "magnetic_order": "none"}, "notes_on_the_results": {"notes": ["The electrons' response keeps r²SCAN's own gap, which is about 0.4 eV on its k-mesh, though a mesh can miss the band edges. The cell is clamped, as above its acoustic resonances, so the part that a piezoelectric strain adds is left out.", "The product n³r is largest for about the same light and field as r.", "The ratio of n³r to the clamped permittivity along the field is largest for about the same light and field as r.", "The remaining notes are on the crystal's structure and ground state.", "Without spin–orbit coupling, a narrow gap in r²SCAN of a compound of Sb, Te, Hg or Tl can be too wide as well as too narrow."]}, "run_times": {"this_property": ["r²SCAN DFPT Raman tensors and χ⁽²⁾ with their ground state (3 atoms, 6×6×6 k-mesh, 8×8×8 k-mesh for the density and further k-points of its own for the field's response): 28 s on 16 vCPUs (AMD EPYC).", "r²SCAN DFPT Γ-point phonons, permittivity and Born charges with their ground state (3 atoms, 7×7×7 k-mesh, 7×7×7 k-mesh for the density and further k-points of its own for the field's response): 14 s on 4 vCPUs (AMD EPYC).", "Together these used 8.4 vCPU-minutes."]}}